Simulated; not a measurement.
{"fragment": "SiF3N(CH3)2", "formula": "SiC2H6NF3", "face": "MnP-type RhSi(011)", "about": "Part of a network of reactions for the thermal atomic layer deposition of RhSi on itself. The slab was cut from the crystal at rev-vdW-DF2's lattice (a = 5.570, b = 3.107, c = 6.393 Å), and is 7.0 Å thick, with its lowest 50% of atoms held and Si outermost. In rev-vdW-DF2 it had the lowest surface energy of 38 endings of 9 low-index faces that aren't polar, each in its smallest cell, at chemical potentials midway between those of the film's equilibria with its two neighbouring solids. In rev-vdW-DF2's tests of this slab with Cl, CO and an adatom, a finer k-mesh than the energies' moved an energy of adsorption by up to 0.02 eV (1.2%), and more held layers by 0.05 eV (3.8%), where the percentages are of those energies' mean size. The film is taken to be this form of the crystal, though it may grow in another, or be amorphous.", "method": "Plane-wave PAW DFT. rev-vdW-DF2 made the structures and vibrations, from starts that learned potentials proposed, and r²SCAN+rVV10, optB88-vdW and RPBE are single points on those structures. optB88-vdW is close kin to rev-vdW-DF2, so their agreement shows little, and RPBE has no dispersion, so it binds large fragments too weakly. A star marks what is adsorbed. Each fragment is alone in its cell on a clean face, where a film that grows is crowded and rough. Energies are electronic, with no zero-point energy unless they say so. The slab is Rh48Si48, with its lowest 48 atoms held, in a cell of 1.58 nm² by 25 Å, with a dipole correction. Its k-mesh is 2×2 shifted for structures and 2×2 shifted for energies, which are extrapolated from a Gaussian smearing of 0.2 eV. Each energy had a search for lower electronic states. rev-vdW-DF2's also tested for a magnet, and the other methods have spin only where it found one. Free molecules and solids were relaxed in rev-vdW-DF2 too, in cells and meshes of their own, and each method has one cutoff for them and the slab. Atoms count as bonded within 1.22 times the sum of their covalent radii plus 0.1 Å, and hollows of different stacking aren't told apart. Wavenumbers are with the slab held still, so by the reduced mass the stretch of a bond to one of its atoms is too low, by up to about half where that atom is much the lighter.", "search": "The learned potential PET-MAD relaxed 112 starts, which were made by bringing the free molecule down onto the face, so a form that lies behind a barrier isn't among them. It then tried 96 changes to the lowest. Another learned potential relaxed 144 more starts. DFT relaxed 4 of the proposed structures.", "known_errors": ["Against 9 binding energies of H, O and small molecules on Ru, Rh and Ir, derived from measurements, the mean absolute error was 0.33 eV (29% of the mean size) in rev-vdW-DF2, 0.49 (43%) in r²SCAN+rVV10, 0.33 (29%) in optB88-vdW and 0.29 (25%) in RPBE. In rev-vdW-DF2, all of them were too strong. RPBE's error is mostly that of NH₃ and two alkanes, which it binds too weakly or not at all. In rev-vdW-DF2, 7 differences between them of over 0.2 eV (0.61 on average) were 25% off, and 100% had the right sign. So rev-vdW-DF2 missed our pass mark (0.2 eV and 25%, with differences under 50% off and 85% right in sign). Trends between faces are barely tested. No measured case had a halogen, a precursor or a large ligand, or was on Mo or a compound.", "A random 75 early fragments were searched again, about three times as hard and from another seed. In rev-vdW-DF2 that found a state over 0.1 eV lower (3% of a mean formation energy) in 6 of them, by at most 0.8 eV. The larger ones among them had had about 50 to 65 starts on PET-MAD, where later ones have 112."], "adsorption_energy_eV": {"reaction": "SiF3N(CH3)2(g) → SiF3N(CH3)2*", "rev-vdW-DF2": -0.89, "r²SCAN+rVV10": -1.1, "optB88-vdW": -0.96, "RPBE": 0.19, "range": "1.29 eV, 164% of their mean size (0.21 eV without RPBE)", "signs": "differ, but only by RPBE's"}, "formation_energy_eV": {"reaction": "2 CH4(g) + NH3(g) + SiH4(g) + 3 HF(g) → SiF3N(CH3)2* + 6 H2(g)", "rev-vdW-DF2": -3.46, "r²SCAN+rVV10": -3.75, "optB88-vdW": -3.74, "RPBE": -1.46, "range": "2.29 eV, 74% of their mean size (0.29 eV without RPBE)", "signs": "agree"}, "desorption": {"about": "Whole, by detailed balance with an ideal gas, assuming that every collision sticks with no barrier, on 15 sites a nm². It may react sooner. The adsorbate's atoms vibrate harmonically on a rigid slab, with imaginary modes and those under 50 cm⁻¹ raised to that, which understates the entropy of what is loosely bound.", "°C": [200, 300, 400], "rev-vdW-DF2_zero_point_change_on_adsorbing_eV": 0.04, "free_energy_of_adsorption_at_10_Pa_eV": {"rev-vdW-DF2": [0.5, 0.78, 1.05], "r²SCAN+rVV10": [0.29, 0.57, 0.84], "optB88-vdW": [0.43, 0.7, 0.98]}, "log10_rate_constant_per_s": {"rev-vdW-DF2": [9.2, 10.6, 11.6], "r²SCAN+rVV10": [7.0, 8.8, 10.1], "optB88-vdW": [8.4, 10.0, 11.1], "range": [2.2, 1.8, 1.5]}, "unbound_at_this_structure_or_too_weakly_bound_for_a_rate_in": ["RPBE"]}, "in_rev-vdW-DF2": {"bonded": "N to 1 Si", "bonds_to_the_slab_Å": {"N5–Si(s)": [2.11]}, "own_bonds_Å": {"C1–N5": 1.5, "N5–C6": 1.5, "N5–Si10": 1.77, "Si10–F11": 1.57, "Si10–F12": 1.59, "Si10–F13": 1.58}, "bader_charge_e": -0.05, "bader_charges_e": {"C1": 0.25, "N5": -1.51, "C6": 0.25, "Si10": 3.24, "F11": -0.85, "F12": -0.84, "F13": -0.85}, "work_function_eV": {"clean": 4.84, "with_it": 4.21}, "largest_move_of_a_slab_atom_Å": 0.13, "wavenumbers_cm-1": "16 31 53 75 87 128 159 213 230 243 262 283 286 305 372 400 455 634 821 876 940 980 986 1080 1089 1149 1213 1383 1409 1416 1425 1441 1446 2923 2932 3006 3011 3015 3033", "structure_Å": "C1 0.00 0.00 2.71; H2 -0.25 0.14 3.78; H3 -0.43 0.81 2.11; H4 1.09 0.01 2.57; N5 -0.56 -1.30 2.22; C6 -2.03 -1.34 2.52; H7 -2.20 -1.26 3.61; H8 -2.51 -0.49 2.01; H9 -2.47 -2.27 2.13; Si10 0.29 -2.64 3.04; F11 1.80 -2.69 2.60; F12 0.25 -2.33 4.59; F13 -0.46 -4.01 2.83; Si(s) -0.31 -1.46 0.13"}, "run_times": ["a search for a fragment's poses with the learned potential PET-MAD (109 atoms): 1,010 s on 16 vCPUs (AMD EPYC).", "relaxations with a learned potential, and not DFT (109 atoms): 30 s on one shared H100.", "rev-vdW-DF2 relaxation of a slab, 5 runs (96 to 109 atoms): 34 to 550 s each on 16 vCPUs (AMD EPYC, Intel Xeon).", "rev-vdW-DF2 single point on a slab, with a search for lower electronic states, 3 runs (96 to 109 atoms): 30 to 335 s each on 16 vCPUs (AMD EPYC).", "r²SCAN+rVV10 single point on a slab, with a search for lower electronic states, 2 runs (96 to 109 atoms): 138 to 508 s each on 16 vCPUs (AMD EPYC, Intel Xeon).", "optB88-vdW single point on a slab, with a search for lower electronic states, 2 runs (96 to 109 atoms): 26 to 201 s each on 16 vCPUs (AMD EPYC, Intel Xeon).", "RPBE single point on a slab, with a search for lower electronic states, 2 runs (96 to 109 atoms): 19 to 50 s each on 16 vCPUs (AMD EPYC, Intel Xeon).", "rev-vdW-DF2 force constants of an adsorbate by finite differences in the DFT code, 3 runs (109 atoms): 428 to 1,137 s each on 16 vCPUs (AMD EPYC, Intel Xeon)."]}